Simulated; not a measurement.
{"formula": "BaIn6Sn", "space_group": "P4/mmm", "property": "plasma frequency and Fermi velocity", "method": {"name": "r²SCAN", "program": "The DFT code and BoltzTraP2 26.3.1", "known_error": "In our tests on 28 metals, its plasma frequencies missed the measured ones by 13% in the median and were mostly too high, most of all in the magnets Fe and FeSn, at 1.7 and 2.6 times the measured."}, "notes": ["BoltzTraP2 interpolated the bands from 540 irreducible k-points. The sums over the Fermi surface are at 300 K, without spin–orbit coupling. The plasma frequency is Drude's, unscreened. All electrons are taken to have one mean free path λ, which isn't calculated. Correlations that make electrons heavier are left out.", "The remaining notes are on the crystal's structure and ground state.", "r²SCAN puts grey tin, the reference for Sn, about 0.1 eV per atom too far below white tin, the metal (against the real difference in Mehl et al., arXiv:2010.07168). So a metal's formation energy can be about 0.1 eV too high for each Sn atom, as our fit to measured intermetallics also finds, with a wide scatter. That changes its energy above the hull only where elemental Sn is a competing phase."], "structure": {"cell": {"a": 5.363, "c": 8.423}, "sites": [["Ba", "1a", 0, 0, 0], ["In", "2h", 0.5, 0.5, 0.1684], ["In", "4i", 0, 0.5, 0.3206], ["Sn", "1b", 0, 0, 0.5]], "relaxed_in": "r²SCAN", "starting_structure": "a calculated one from the Alexandria database"}, "values": {"plasma_frequency_eV": 4.84, "rms_fermi_velocity_1e5_m_per_s": 8.35, "resistivity_times_mean_free_path_1e-16_ohm_m2": 19.3, "lowest_plasma_frequency_eV": 2.34, "highest_plasma_frequency_eV": 5.69, "resistivity_times_mean_free_path_along_best_axis_1e-16_ohm_m2": 14.6, "resistivity_times_mean_free_path_along_worst_axis_1e-16_ohm_m2": 55.1}, "ground_state": {"method": "r²SCAN", "program": "dft", "energy_above_hull_meV_per_atom": 28, "magnetic_order": "none"}, "notes_on_the_results": {"notes": ["The plasma frequency is 5.69 eV in the ab plane and 2.34 along c, with a root mean square of 4.84. On their own k-mesh, these sums have 0.39 states per eV and atom at the Fermi level.", "The resistivity times λ is 14.6 × 10⁻¹⁶ Ω m² in the ab plane and 55.1 along c, with a harmonic mean of 19.3."]}, "run_times": {"this_property": ["r²SCAN single point with band energies, 2 runs (8 atoms, 192 k-points): 16 s (bands at 40 k-points) and 21 s (bands at 90 k-points) on 4 vCPUs (AMD EPYC).", "r²SCAN single point with band energies, 5 runs (8 atoms, 192 k-points): from 10 s (bands at 220 k-points) to 14 s (bands at 320 k-points) on 16 vCPUs (AMD EPYC), summing to 63 s.", "BoltzTraP2, band interpolation and Boltzmann transport, 4 runs (8 atoms, 4 bands): from 8 s (90 irreducible k-points) to 10 s (540 irreducible k-points) on 4 vCPUs (AMD EPYC), summing to 37 s.", "Together these used 22 vCPU-minutes."]}}